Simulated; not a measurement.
{"formula": "Ag2Ga2Te3Se", "space_group": "C2", "property": "surface energy and band edges", "of": {"face": "(1 1 -1)", "terminations": ["GaTe, with AgTe at 0.17 Å beneath it as cut", "Se, with AgGa at 0.12 Å beneath it as cut"]}, "method": {"name": "r²SCAN+rVV10 on a slab, with HSE06 for the band edges that are marked so", "program": "dft", "known_error": "In our tests on ten faces, ionisation energies were on average 0.4 eV off in HSE06 and 0.8 in r²SCAN, and up to 1.1 and 1.7 too low (MgO), and seven faces' affinities 0.3 and 0.4 eV off on average, and up to 0.9 and 1.2; the surface energy is untested."}, "notes": ["The cut breaks 3.9 Ag–Te (2.76 to 2.78 Å), 1.9 Ga–Se (2.44 Å) and 1.9 Ga–Te (2.62 Å) bonds per nm², for the two new faces together.", "The slab's two sides differ, so its energy and stress are their means, and any pair of numbers is in the order of the terminations.", "The slab is bare and stoichiometric. A learned potential (PET-OMat) chose its cut and starting positions, from which r²SCAN+rVV10 relaxed it, with its middle held. A reconstruction may have been missed.", "The remaining notes are on the crystal's structure and ground state.", "r²SCAN+rVV10 puts Cu's and Ag's filled d levels too high, so such a compound's gap is typically 0.6 to 1.1 eV too narrow, and can close.", "With spin–orbit coupling a gap in r²SCAN+rVV10 is usually too narrow, so it needn't be nearer the real one than the gap without."], "structure": {"cell": {"a": 13.197, "b": 6.291, "c": 6.198, "beta": 117.02}, "sites": [["Ag", "4c", 0.1179, 0, 0.857], ["Ga", "4c", 0.1218, 0.4778, 0.3822], ["Te", "2a", 0, 0.7118, 0], ["Te", "4c", 0.2499, 0.7345, 0.7341], ["Se", "2b", 0, 0.2663, 0.5]], "relaxed_in": "r²SCAN+rVV10", "starting_structure": "a calculated one from the Open Quantum Materials Database", "slab": {"atoms": 40, "thickness_A": 22.1, "surface_cell": {"a": 7.31, "b": 7.4, "gamma": 106.2}}}, "values": {"mean_surface_energy_J_per_m2": 0.41, "ionisation_energy_eV": [5.25, 5.26], "electron_affinity_eV": [4.48, 4.49], "ionisation_energy_hse06_eV": [5.53, 5.53], "electron_affinity_hse06_eV": [4.27, 4.27], "mean_tensile_surface_stress_averaged_over_directions_N_per_m": 0.7, "outer_atoms_move_out_from_slab_middle_A": [{"Ga": -0.69, "Te": 0.52}, {"Se": 0.35}]}, "ground_state": {"method": "r²SCAN+rVV10", "program": "dft", "energy_above_hull_meV_per_atom": 9, "magnetic_order": "none"}, "notes_on_the_results": {"notes": ["The values leave out spin–orbit coupling, which takes the crystal's gap from 0.77 to 0.63 eV, and can move both band edges.", "Another cut of this face gives 0.41 J/m², as the mean of its two sides."]}, "run_times": {"this_property": ["The learned potential PET-OMat, first guess at the structure, which DFT may not use (8 atoms): 9 s on 4 vCPUs (AMD EPYC).", "The learned potential PET-OMat, screening and relaxations of candidate slabs, 3 runs (at most 128 atoms): from 65 s (1 face) to 4.7 min (15 faces) on 16 vCPUs (AMD EPYC), summing to 7.1 min.", "r²SCAN+rVV10 single point, 11 runs (cell with vacuum): from 20 s (24 atoms, 9 k-points) to 68 s (40 atoms, 16 k-points) on 16 vCPUs (AMD EPYC), summing to 6.9 min.", "r²SCAN+rVV10 single point, 10 runs: from 20 s (8 atoms, 140 k-points) to 3.5 min (40 atoms, 16 k-points, cell with vacuum) on 4 vCPUs, summing to 16 min.", "r²SCAN+rVV10 single point, 2 runs (32 atoms, 20 k-points, cell with vacuum): 4 to 5 s each on one H100 GPU.", "r²SCAN+rVV10 relaxation in a fixed cell, 2 runs (24 atoms, 16 k-points, cell with vacuum, 6 steps): 5 to 6 s each on one H100 GPU.", "r²SCAN+rVV10 relaxation in a fixed cell, 6 runs (cell with vacuum): from 50 s (24 atoms, 16 k-points, 4 steps) to 92 s (40 atoms, 12 k-points, 6 steps) on 16 vCPUs (AMD EPYC), summing to 7.1 min.", "r²SCAN+rVV10 relaxation in a fixed cell, 2 runs (24 atoms, 12 k-points, cell with vacuum): 2.8 min (6 steps) and 4.3 min (5 steps) on 4 vCPUs (Intel Xeon).", "r²SCAN+rVV10 single point with band energies, 5 runs (bands at 20 k-points, cell with vacuum): from 69 s (32 atoms, 20 k-points) to 2.1 min (40 atoms, 16 k-points) on 16 vCPUs (AMD EPYC), summing to 8.5 min.", "r²SCAN+rVV10 single point with band energies (8 atoms, 75 k-points, bands at 1 k-point): 8 s on 4 vCPUs (AMD EPYC 9R45).", "HSE06 single point with band energies (8 atoms, 75 k-points, bands at 1 k-point): 36 s on 16 vCPUs (AMD EPYC).", "HSE06 single point, 6 runs: from 1.7 min (8 atoms, 75 k-points) to 22 min (24 atoms, 9 k-points, cell with vacuum) on 16 vCPUs (AMD EPYC), summing to 80 min.", "Together these used 31 vCPU-hours and 20 s of an H100.", "These runs were for 5 cuts of its faces together."]}}